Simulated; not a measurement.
{"formula": "La6UO12", "space_group": "R-3", "property": "Seebeck coefficient against doping and temperature", "of": {"carriers": "electrons"}, "method": {"name": "Boltzmann equation at a constant relaxation time, on HSE06's bands with spin–orbit coupling, as our own script fitted them to its levels and r²SCAN's", "program": "The DFT code and BoltzTraP2 26.3.1", "known_error": "In our only tests with gaps over 1 eV in r²SCAN, on three oxides and TiCoSb, whose gaps reach 2.2 eV, it fell short of all 14 measured coefficients, typically by a third."}, "notes": ["BoltzTraP2 interpolated the bands from 53 k-points that symmetry leaves distinct, and misses further points near the edges by about 4 meV.", "Each mass is that of one parabolic band with as many electrons and the same conductivity or Seebeck coefficient.", "The values without an axis are for grains of all orientations side by side.", "While one sign of carrier conducts, the coefficient depends on how the relaxation time changes with energy, and not on its length. The second set of values has scattering in proportion to the density of states, which in doped crystals missed measurements by more, nearly always falling short, and sometimes had the wrong sign.", "The highest power factor is sought among the dopings of 10¹⁷ to 10²¹ per cm³ that give the coefficient the carriers' own sign, and leave the Fermi level within 0.5 eV of the gap.", "Doping only moves the Fermi level in the static crystal's bands, which is crude at 10²¹ per cm³. Phonon drag and polarons are left out, and whether the crystal can be so doped or so heated isn't calculated.", "The remaining notes are on the crystal's structure and ground state.", "Where empty 5f levels set the gap, that in r²SCAN can be far narrower than a hybrid functional's, and we haven't tested it against measurement.", "With spin–orbit coupling a gap in r²SCAN is usually too narrow, so it needn't be nearer the real one than the gap without."], "caution": "Some of these results are doubtful; see the notes after them.", "structure": {"cell": {"a": 10.479, "c": 9.994}, "sites": [["La", "18f", 0.0437, 0.2533, 0.6465], ["U", "3a", 0, 0, 0], ["O", "18f", 0.0351, 0.2255, 0.4025], ["O", "18f", 0.0404, 0.1892, 0.8934]], "relaxed_in": "r²SCAN", "starting_structure": "a calculated one from the Materials Project"}, "values": {"net_doping_per_cm3": [1e+18, 1e+19, 1e+20, 1e+21], "seebeck_coefficient_microvolt_per_K": {"300 K": [-743, -544, -345, -134], "600 K": [-749, -551, -351, -139], "900 K": [-752, -553, -354, -142]}, "seebeck_coefficient_with_scattering_by_density_of_states_microvolt_per_K": {"300 K": [-726, -527, -328, -120], "600 K": [-745, -547, -347, -137], "900 K": [-753, -554, -355, -145]}, "seebeck_coefficient_by_axis_microvolt_per_K": {"a": {"300 K": [-745, -546, -347, -136], "600 K": [-750, -552, -352, -140], "900 K": [-752, -554, -354, -143]}, "c": {"300 K": [-737, -539, -339, -128], "600 K": [-746, -548, -348, -136], "900 K": [-750, -551, -352, -140]}}, "conductivity_over_relaxation_time_1e18_per_ohm_m_s": {"300 K": [0.0002, 0.002, 0.02, 0.17], "600 K": [9.8e-05, 0.00098, 0.0097, 0.081], "900 K": [6.5e-05, 0.00065, 0.0064, 0.054]}, "conductivity_over_relaxation_time_by_axis_1e18_per_ohm_m_s": {"a": {"300 K": [0.00022, 0.0022, 0.022, 0.18], "600 K": [0.00011, 0.0011, 0.011, 0.09], "900 K": [7.2e-05, 0.00072, 0.0071, 0.06]}, "c": {"300 K": [0.00017, 0.0017, 0.016, 0.13], "600 K": [7.8e-05, 0.00078, 0.0076, 0.064], "900 K": [5.1e-05, 0.00051, 0.005, 0.042]}}, "fermi_level_above_the_conduction_band_bottom_eV": {"300 K": [-0.2, -0.14, -0.08, -0.02], "600 K": [-0.43, -0.31, -0.19, -0.06], "900 K": [-0.65, -0.48, -0.29, -0.1]}, "conductivity_mass_in_electron_masses": {"300 K": [140, 140, 140, 170], "600 K": [290, 290, 290, 350], "900 K": [440, 440, 440, 520]}, "seebeck_mass_in_electron_masses": {"300 K": [6.9, 6.9, 6.7, 5.2], "600 K": [3.6, 3.6, 3.5, 2.8], "900 K": [2.5, 2.5, 2.4, 1.9]}, "highest_power_factor_over_relaxation_time_1e10_W_per_m_K2_s": {"300 K": 0.37, "600 K": 0.19, "900 K": 0.13}, "doping_at_that_power_factor_per_cm3": {"300 K": 5e+20, "600 K": 5e+20, "900 K": 5e+20}, "seebeck_coefficient_at_that_power_factor_microvolt_per_K": {"300 K": -204, "600 K": -207, "900 K": -206}, "gap_of_these_bands_eV": 3.61}, "ground_state": {"method": "r²SCAN", "program": "dft", "energy_above_hull_meV_per_atom": 0, "magnetic_order": "none"}, "notes_on_the_results": {"notes": ["The electrons are so heavy that they may hop rather than move in bands, which the calculation assumes.", "The bands are r²SCAN's, corrected by a fit to HSE06's own levels at 36 k-points. Near the edges the fit misses a point that is left out of it by about 8 meV, on average.", "The bands have a gap of 3.61 eV, against a gap of 2.11 eV in r²SCAN with spin–orbit coupling. HSE06 places f bands only roughly, so these results would be unreliable if the narrow f bands of La and U lay near a band edge, which this calculation doesn't tell.", "Within 0.3 eV of their bottom, the conduction bands have minima at the zone-boundary point k = (0, 1, 0.5) (one valley). Here k is in the reciprocal axes of the conventional cell. Valleys with a barrier of under 15 meV between them count as one.", "The electrons are so heavy that their band is probably the f band of U, so these values are unreliable."]}, "run_times": {"this_property": ["r²SCAN+SOC single point with band energies, 4 runs (19 atoms, 54 k-points): from 20 s (bands at 30 k-points) to 47 s (bands at 50 k-points) on 16 vCPUs, summing to 1.8 min.", "Gaussian-process model of a hybrid's correction to the bands, 3 runs: 1 to 2 s each on 4 vCPUs (Intel Xeon), summing to 4 s.", "HSE06+SOC single point with band energies, 4 runs (19 atoms, 3×3×3 k-mesh, light settings): from 4.3 min (bands at 6 k-points) to 12 min (bands at 9 k-points) on 32 vCPUs (AMD EPYC), summing to 33 min.", "BoltzTraP2, band interpolation and Boltzmann transport (19 atoms, 19 bands, 53 irreducible k-points): 5 s on 4 vCPUs (Intel Xeon).", "BoltzTraP2, band interpolation and search for valleys (19 atoms, 19 bands, 53 irreducible k-points): 2 s on 4 vCPUs (Intel Xeon).", "Together these used 18 vCPU-hours."]}}